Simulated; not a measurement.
{"what": "Modifying a surface, as before an etch: H replaced by F, on Ge(110), with one H on each top Ge atom", "coverage": "12 exchanges in the cell, which is 8.8 per nm², or 2 for each (1×1) cell of the unreconstructed face", "series": "The coverage changes, through 1, 3, 6, 9 and 12 in the cell.", "method": "Plane-wave PAW DFT in our DFT code, with a smooth cutoff centred on 570 eV, a Γ-centred 3×3 mesh, a dipole correction, and Gaussian smearing of 0.02 eV, extrapolated to zero. Slabs and gases were relaxed in r²SCAN+rVV10. RPBE, rev-vdW-DF2 and HSE06 are single points on the r²SCAN+rVV10 structures and lattice, and of those only rev-vdW-DF2 has dispersion. The cell keeps the untreated lattice, so a modified layer can be strained. Energies have no zero-point, thermal or spin–orbit terms, and none is a barrier. Each slab's energy had a search for lower electronic states, spin-polarised ones included (a lighter one in HSE06). Each gas is the lowest of a few shapes, in each functional's own lowest spin, which needn't be the measured ground state.", "starting_surface": "Ge₆₀H₂₄, over 135.8 Å². The slab was cut from the bulk crystal, with 5 atomic layers and an H-capped back. The lowest layer and its H are held.", "search": "Basin hopping with short anneals, on the learned potentials PET-MAD-XS and PET-MAD-S (1.6), which have no spin, tried 19,294 structures, with the added atoms on the surface, in its bonds and beneath it. The lowest structures on like materials and with other added elements were also tried here, first on a learned potential. The surface's own atoms could move, but none was added or lost beyond the exchange, which fixes only the net composition. A structure didn't count if a molecule had come off (but for a hydride that hydrogen bonds hold), if two like added atoms had bonded, if one lay among the held atoms, or if it stood over 6 Å above the starting top. DFT calculated 16 of them and relaxed 2, with PET-MAD-S choosing the optimiser's steps. The lowest in this cell needn't be the real surface's form, nor one that it can reach.", "known_errors": "This kind's check against measurements passed for structures, and missed for energies and levels. In r²SCAN+rVV10, 25 bond lengths of adatoms on metals, Si and Ge were off by a mean 1.3% (0.03 Å), and the commonest site was right in all 30 layers, though for I on Ni(100) the lowest structure was a rebuilt one, and not the measured overlayer. It overbound H, O, Cl and I on metals by a mean 12% of the bond to the free atom (0.41 eV in 14 cases, against a mark of 8%), and by 28% in the four with a halogen. On those 14, rev-vdW-DF2 erred by 12% and RPBE by 5%. They take the lowest calculated coverage, which can be below the measured one. In r²SCAN+rVV10, eight changes of a work function, ionisation energy or electron affinity were off by a mean 38% (0.51 eV, against a mark of 25%), and 11 of 12 measured signs were right. The largest error was 87% (2.6 eV), for O on diamond, where the search found a rebuilt layer that the real surface needn't have. No binding energy was checked on a semiconductor. Against nine measured enthalpies of reactions among main-group gases, the bare electronic energies were off by a mean 2% (0.16 eV) in r²SCAN+rVV10, 8% in RPBE, 5% in rev-vdW-DF2 and 2% in HSE06. Against four of tungsten's fluorides, which also lack spin–orbit coupling, r²SCAN+rVV10 overbound by a mean 7% (0.9 eV). Removal energies haven't been checked against measurements, and aren't etch rates. They can jump by several eV between coverages, with how well the hole heals. Of about 1,600 whose remaining atoms another calculation also reached, a fifth were over 10% lower with the rest in its lowest known form. RPBE's removal energies can be far below the others'. In one test each on Si, TiN and HfO₂, relaxing the slabs in RPBE at its own volume raised them by 1, 5 and 19% (up to 0.65 eV), which closed under a fifth of that difference. A second search, twice as hard and from another seed, ended over 0.05 eV a cell above or below the first in 3 of 78 plain overlayers, and in 33 of 76 rebuilt layers. Those 33 differed by a median 3% of the mean reaction energy (0.04 eV), and four by over 10%. On the same structures and one k-point, VASP differed from our DFT code by a mean 0.7% in both 173 reaction energies (0.01 eV) and 100 removal energies (0.03 eV).", "lowest_structure_in_r²SCAN+rVV10": "The added atoms lie on the surface, and break none of its back bonds.", "reaction_energies_eV (negative is downhill)": [{"reaction": "H(surface) + HF(g) → F(surface) + H₂(g)", "mean_from_the_starting_surface": {"r²SCAN+rVV10": -0.27, "RPBE": -0.16, "rev-vdW-DF2": -0.27, "HSE06": -0.05}, "methods_on_its_sign": "they agree", "mean_from_9_to_12_in_the_cell": {"r²SCAN+rVV10": -0.09, "RPBE": 0.04, "rev-vdW-DF2": -0.07, "HSE06": 0.14}}, {"reaction": "H(surface) + 1/2 F₂(g) → F(surface) + 1/2 H₂(g)", "mean_from_the_starting_surface": {"r²SCAN+rVV10": -3.08, "RPBE": -2.86, "rev-vdW-DF2": -2.98, "HSE06": -2.96}, "methods_on_its_sign": "they agree"}], "taking_off_an_atom": {"about": "The energy to take one atom of the surface into the gas, alone or with ligands from within 5 Å. PET-MAD-S ranked up to 12 unlike atoms that have enough within that reach, mostly with only their own and the nearest others, and DFT relaxed what the easiest of those left behind. That had no further search, so each value is an upper bound on its reaction's energy in this cell. A lone atom was taken from a modified site. Bonds and moves are net changes, since a like atom can drop into the hole. Only these products were tried.", "from_this_surface": [{"leaves_as": "GeF(g)", "its_unpaired_electrons_in_r²SCAN+rVV10": 1, "energy_eV": {"r²SCAN+rVV10": 3.99, "RPBE": 2.62, "rev-vdW-DF2": 3.22, "HSE06": 3.64}, "methods_on_the_sign": "they agree", "bonds_cut": {"Ge–Ge": 3}, "net_bonds_gained_by_the_rest": {"Ge–Ge": 1}, "its_ligands": "It had 1 of its 1 ligand already.", "atoms_tried": 2, "largest_move_of_the_rest_Å": 1.98}, {"leaves_as": "GeF₂(g)", "its_unpaired_electrons_in_r²SCAN+rVV10": 0, "energy_eV": {"r²SCAN+rVV10": 2.06, "RPBE": 0.31, "rev-vdW-DF2": 0.99, "HSE06": 1.64}, "methods_on_the_sign": "they agree", "bonds_cut": {"Ge–Ge": 3, "Ge–F": 1}, "net_bonds_gained_by_the_rest": {"Ge–Ge": 2}, "its_ligands": "It had 1 of its 2 ligands, and took 1 from other atoms.", "atoms_tried": 2, "largest_move_of_the_rest_Å": 1.29, "doubts": ["Some of these results are doubtful; see the notes after them."], "notes_on_the_results": {"doubts": ["It has little or no gap in r²SCAN+rVV10, and the mesh was chosen for a slab with one."]}}, {"leaves_as": "GeF₄(g)", "its_unpaired_electrons_in_r²SCAN+rVV10": 0, "energy_eV": {"r²SCAN+rVV10": 2.68, "RPBE": 0.69, "rev-vdW-DF2": 1.51, "HSE06": 2.29}, "methods_on_the_sign": "they agree", "bonds_cut": {"Ge–F": 3, "Ge–Ge": 3}, "net_bonds_gained_by_the_rest": {"Ge–Ge": 2}, "its_ligands": "It had 1 of its 4 ligands, and took 3 from other atoms.", "atoms_tried": 1, "largest_move_of_the_rest_Å": 0.98, "doubts": ["Some of these results are doubtful; see the notes after them."], "notes_on_the_results": {"doubts": ["It has little or no gap in r²SCAN+rVV10, and the mesh was chosen for a slab with one."]}}], "from_the_starting_surface": [{"leaves_as": "GeH(g)", "its_unpaired_electrons_in_r²SCAN+rVV10": 1, "energy_eV": {"r²SCAN+rVV10": 5.27, "RPBE": 4.0, "rev-vdW-DF2": 4.51, "HSE06": 5.09}, "methods_on_the_sign": "they agree", "bonds_cut": {"Ge–Ge": 3}, "net_bonds_gained_by_the_rest": {"Ge–Ge": 2}, "its_ligands": "It had 1 of its 1 ligand already.", "atoms_tried": 2, "largest_move_of_the_rest_Å": 1.29, "doubts": ["Some of these results are doubtful; see the notes after them."], "notes_on_the_results": {"doubts": ["It has little or no gap in r²SCAN+rVV10, and the mesh was chosen for a slab with one."]}}]}, "the_modified_layer": {"about": "All in r²SCAN+rVV10, as means over each group. For the surface's own atoms, two numbers are the values before and after the modification. Bonds are judged by distance. A back bond joins two of the starting surface's atoms, other than H and terminal groups, and counts as broken once it's 25% longer or another atom has gone into it. ICOHP (more negative for a stronger covalent bond, and not a bond energy) and the bond order ICOBI come from our DFT code's own, still provisional projection, and compare only between bonds of the same elements. Bader's charges are left out where their basins are in doubt. Löwdin's depend on the projection, and show only trends.", "added_atoms": [{"atoms": "12 F, bonded to 1 Ge", "height_over_those_Å": 1.37, "Bader_charge_e": -0.68, "Löwdin_charge_e": -0.44, "F–Ge": {"length_Å": 1.734, "ICOHP_eV": -7.09, "ICOBI": 0.7}}], "lowest_and_highest_added_atom_over_the_starting_top_Å": [0.13, 0.13], "mean_distance_to_the_nearest_like_added_atom_Å": {"F": 2.94}, "the_surface's_atoms": [{"atoms": "12 Ge, bonded to 1 F of the added atoms", "rise_Å": 0.02, "Bader_charge_e": [0.31, 0.7], "change_of_Löwdin_charge_e": 0.49, "back_bonds_an_atom": {"before": 3.0, "kept": 3.0}, "kept_back_bonds": {"to": "Ge", "length_Å": [2.433, 2.436], "ICOHP_eV": [-5.32, -5.43], "ICOBI": [0.921, 0.843]}}], "broken_back_bonds_in_the_cell": 0}, "levels_eV": {"about": "The edges are the highest filled and lowest empty levels on the mesh, from the vacuum over the top face. The whole slab's are often states of its untreated back, so the upper half's take only levels with a third or more of their weight above about the starting slab's middle, and can jump by 1 eV or more as a level crosses that share. They are a thin slab's, which may be surface states, and aren't the bulk's ionisation energy or electron affinity.", "edges": {"r²SCAN+rVV10": {"before": {"whole_slab": [-4.43, -3.41], "upper_half": [-4.43, -3.41]}, "after": {"whole_slab": [-6.93, -5.93], "upper_half": [-6.93, -5.93]}}, "HSE06": {"before": {"whole_slab": [-4.59, -3.19], "upper_half": [-4.59, -3.19]}, "after": {"whole_slab": [-7.23, -5.83], "upper_half": [-7.23, -5.83]}}}, "rise_of_the_vacuum_level_over_the_held_atoms'_potential": {"r²SCAN+rVV10": 2.59, "RPBE": 2.41, "rev-vdW-DF2": 2.49, "HSE06": 2.71}}, "other_structures": {"others_that_r²SCAN+rVV10_relaxed_to_within_0.01_to_0.2_eV_a_cell": 0, "some_with_other_sites_or_bonds (which needn't be the next lowest)": [{"r²SCAN+rVV10_energy_above_this_one_eV_a_cell": 0.6, "added_atoms": "12 F bonded to 1 Ge. Broken bonds of the surface's own: 1. New ones: 1."}]}, "structure": {"about": "Relaxed in r²SCAN+rVV10, in Cartesian Å, and without its 48 deepest atoms.", "cell": [[12.0, 0.0, 0.0], [0.0, 11.313, 0.0], [0.0, 0.0, 30.0]], "added": ["F 2.00 0.37 12.58", "F 6.00 6.02 12.58", "F 10.00 6.02 12.58", "F 10.00 0.37 12.58", "F 6.00 0.37 12.58", "F 2.00 6.02 12.58", "F 0.00 9.53 12.58", "F 8.00 3.88 12.58", "F 4.00 9.53 12.58", "F 4.00 3.88 12.58", "F 0.00 3.88 12.58", "F 8.00 9.53 12.58"], "others": ["Ge 6.00 7.09 11.21", "Ge 2.00 1.43 11.21", "Ge 10.00 7.09 11.21", "Ge 10.00 1.43 11.21", "Ge 6.00 1.43 11.21", "Ge 8.00 2.81 11.21", "Ge 2.00 7.09 11.21", "Ge 0.00 8.47 11.21", "Ge 4.00 2.81 11.21", "Ge 4.00 8.47 11.21", "Ge 0.00 2.81 11.21", "Ge 8.00 8.47 11.21", "Ge 2.00 0.00 9.22", "Ge 6.00 5.66 9.22", "Ge 10.00 5.66 9.22", "Ge 10.00 0.00 9.22", "Ge 2.00 5.66 9.22", "Ge 8.00 4.24 9.22", "Ge 6.00 0.00 9.22", "Ge 0.00 9.90 9.22", "Ge 4.00 9.90 9.22", "Ge 4.00 4.24 9.22", "Ge 8.00 9.90 9.22", "Ge 0.00 4.24 9.22"]}, "beyond_DFT": {"method": "The RPA is exact exchange and the random-phase approximation's correlation on PBEsol's orbitals, in our DFT code, as single points without spin on the r²SCAN+rVV10 structures, and rSE adds renormalised single excitations. The slabs have one shifted k-point, or 2×2 where that needed a large correction, and 10 Å or more of vacuum, and the response a cutoff of 200 eV, with our DFT code's own corrections for the mesh and that cutoff. A 2×2 mesh moved three such energies by at most 2%, and six with large corrections by 1 to 22% (about 0.02 eV at most). 400 eV moved three on Si(100) by about 1%. These values haven't been checked against measurements.", "k_mesh": "1×1", "reaction": "H(surface) + HF(g) → F(surface) + H₂(g)", "mean_from_the_starting_surface_eV": {"RPA": -0.18, "RPA+rSE": -0.47}}, "run_times": ["r²SCAN+rVV10 relaxation of the starting surface in our DFT code, with other functionals' single points (84 atoms): 1,181 s on 16 vCPUs (AMD EPYC).", "r²SCAN+rVV10 relaxations of a gas in our DFT code, with other functionals' single points, 7 runs (2 to 5 atoms): 29 to 1,851 s each on 8 vCPUs (AMD EPYC).", "relaxations with the treatment undone, on the learned potential PET-MAD-S (1.6): 44 s on 16 vCPUs (Intel Xeon 6975P-C).", "r²SCAN+rVV10 relaxations of the surfaces that products leave behind, in our DFT code, with other functionals' single points (82 atoms): 1,580 s on 16 vCPUs (AMD EPYC).", "HSE06 single points in our DFT code, from r²SCAN+rVV10's states, 2 runs (79 to 84 atoms): 108 to 208 s each on one H100.", "a look for atoms to remove, on the learned potential PET-MAD-S (1.6): 17 s on 16 vCPUs (Intel Xeon).", "basin hopping on the learned potentials PET-MAD-XS and PET-MAD-S (1.6), 2 runs (84 atoms): 1,748 to 1,928 s each on 16 vCPUs (Intel Xeon).", "r²SCAN+rVV10 relaxations of a coverage's candidates in our DFT code, with other functionals' single points (84 atoms): 2,865 s on 16 vCPUs (AMD EPYC).", "relaxations with a learned potential, and not DFT (84 atoms): 1 s on one shared H100.", "r²SCAN+rVV10 relaxations of the surfaces that products leave behind, in our DFT code, with other functionals' single points, 2 runs (82 atoms): 5,104 to 8,966 s each on 32 vCPUs (AMD EPYC, AMD EPYC 9755).", "the RPA on PBEsol's orbitals, in our DFT code, 3 runs (2 to 84 atoms): 11 to 66 s each on one H100.", "the RPA on PBEsol's orbitals, in our DFT code (2 atoms): 10 s on one H200."]}